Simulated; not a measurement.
{"formula": "Ag2CO3", "space_group": "P2_1/m", "property": "refractive index and optical absorption", "method": {"name": "r²SCAN by independent particles, moved to HSE06's gap, without excitons, local fields, phonons or spin–orbit coupling", "program": "dft", "known_error": "In our tests on 54 crystals with direct gaps over 1.2 eV, it missed the refractive index measured below the gap by 3% on average, while Abbe numbers were about a quarter too high, and absorption near the edge was often only half the measured."}, "notes": ["Local fields, which are strong in a molecule or a molecular ion, would lower the index most along its bonds, and can halve the birefringence, though they hardly changed a carbonate's.", "The onsets share the error of HSE06's gap. In our tests on 80 compounds of Cu or Ag, HSE06 missed the measured gap by 0.35 eV on average, and was usually too narrow.", "Coordinates of k are in the reciprocal axes of the conventional cell.", "The remaining notes are on the crystal's structure and ground state.", "r²SCAN puts Cu's and Ag's filled d levels too high, so such a compound's gap is typically 0.8 to 1.5 eV too narrow, and can close."], "structure": {"cell": {"a": 3.181, "b": 9.642, "c": 4.905, "beta": 93.65}, "sites": [["Ag", "4f", 0.2363, 0.0716, 0.2007], ["C", "2e", 0.7977, 0.25, 0.7146], ["O", "2e", -0.0256, 0.25, 0.9601], ["O", "4f", 0.2897, 0.6348, 0.4069]], "relaxed_in": "r²SCAN", "starting_structure": "a calculated one from the Alexandria database"}, "values": {"refractive_index_at_long_wavelengths": 2.01, "electronic_permittivity": 4.03, "refractive_index_at_589_nm": 2.07, "refractive_index_at_589_nm_by_polarisation": {"at 26° from a": 1.95, "along b": 2.11, "at 30° from c": 2.15}, "birefringence_at_long_wavelengths": 0.169, "birefringence_at_589_nm": 0.193, "abbe_number": null, "onset_of_direct_absorption_at_1_per_μm_eV": 3.39, "onset_above_band_gap_eV": 1.51, "onset_of_direct_absorption_at_10_per_μm_eV": 3.83, "direct_absorption_at_589_nm_per_μm": 0, "efficiency_of_an_ideal_solar_cell_0.5_μm_thick_by_direct_absorption_percent": 3.2}, "measured": ["The measured optical gap is 2.36 eV, from a Tauc plot for an indirect gap, at an unstated temperature, by diffuse reflectance, on a powder, taken here to be of the form with space group P2_1/m (Zhou et al., ACS Omega, 2021).", "A measured optical gap includes the effect of vibrations, which usually narrow it, by as much as 1 eV in the widest gaps. The exciton's binding lowers it too, and only some calculations include that. It can lie above a calculated one where the gap is indirect or forbidden, or where it is read from a Tauc plot, which depends on the kind of transition that is assumed."], "ground_state": {"method": "r²SCAN", "program": "dft", "energy_above_hull_meV_per_atom": 0, "magnetic_order": "none"}, "notes_on_the_results": {"notes": ["Every transition is moved up by 1.11 eV, which makes the least direct gap 2.65 eV, as in HSE06. The band gap in HSE06 is 1.88 eV, and without phonons nothing is absorbed between the two.", "The transition across r²SCAN's least direct gap, at a point near k = (0.07, 0, 0.21), is weak: its Kane energy 2|p|²/m is 0.04 eV, as a mean over polarisations. No transition at that point up to 3.0 eV higher has a mean Kane energy of 1 eV.", "Direct absorption that is under 1 per μm, but can still matter in a thick piece, begins at the least direct gap of 2.65 eV.", "Some polarisation reaches 1 per μm at 2.70 eV, and at 3.63 eV all of them do, a spread of 0.93 eV. The first polarisation lies along b and the last at 30° from a, 90° apart. In between, the strongest absorption falls back to 1.5 per μm, at 3.20 eV.", "Up to 10 eV, the mean ε₂, smoothed by 0.1 eV, has peaks of 3.0 at 6.0 eV and 4.8 at 8.2 eV.", "The mean index rises by 0.0608 from 656 to 486 nm, for an Abbe number of 17.6, which doesn't count, since the crystal absorbs at or near those wavelengths.", "Sunlight (AM1.5G) offers 17.5 mA/cm² above the band gap of 1.88 eV, of which a film 500 nm thick on a mirror, with no reflection at its front, absorbs 2.3 by direct transitions. With only the radiative loss of a perfect absorber with that gap, a film's efficiency would be 3.2%. With so indirect a gap a real film also absorbs with a phonon's help, as silicon does, and could be far more efficient."]}, "run_times": {"this_property": ["HSE06 single point with band energies (12 atoms, 108 k-points, bands at 8 k-points): 23 s on 16 vCPUs (AMD EPYC).", "r²SCAN single point with independent-particle optics (12 atoms, 210 k-points, 105-point k-mesh for the optics, 94 bands, k·p interpolation between the k-points): 46 s on 4 vCPUs (AMD EPYC).", "r²SCAN single point with independent-particle optics (12 atoms, 210 k-points, 1 k-point for the optics, 18 empty bands): 24 s on 4 vCPUs (AMD EPYC).", "Together these used 11 vCPU-minutes."]}}